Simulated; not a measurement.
{"formula": "Cu3NbSe4", "space_group": "P-43m", "property": "infrared spectrum", "method": {"name": "r²SCAN, from the harmonic vibrations at Γ and the Born charges", "program": "dft", "known_error": "In our tests of r²SCAN on 200 measured infrared and Raman lines of 41 crystals, half of the frequencies were within 1.6% and nine in ten within 7%, soft ones worst, but no intensity was compared with a measurement."}, "notes": ["By symmetry, the optical modes are A1 + E, seen in Raman spectra alone; 4T2, seen in both Raman and infrared spectra; and 2T1, seen in neither.", "Only a few kinds of bond are examined in naming a mode's motion, so it may also stretch others.", "The lines are at their harmonic, transverse frequencies. Stability away from Γ wasn't calculated. Intensities are areas, averaged over directions and for a mole of the formula as it's written. A relative one has the largest as 100, and is null where symmetry forbids the line. Only the main shares of the kinetic energy are given.", "The remaining notes are on the crystal's structure and ground state.", "r²SCAN puts Cu's and Ag's filled d levels too high, so such a compound's gap is typically 0.6 to 1.1 eV too narrow, and can close."], "values": {"infrared_active_lines": 4, "strongest_line_cm-1": 316, "its_intensity_km_per_mol": 215, "total_intensity_km_per_mol": 234, "highest_polar_longitudinal_frequency_cm-1": 320, "lines": [{"frequency_cm-1": 77, "symmetry": "T1", "relative_intensity": null, "raman_active": false, "kinetic_energy": "Cu 61%, Se 39%"}, {"frequency_cm-1": 134, "symmetry": "T2", "relative_intensity": 0, "raman_active": true, "kinetic_energy": "Cu 55%, Nb 25%, Se 20%"}, {"frequency_cm-1": 143, "symmetry": "T2", "relative_intensity": 4, "raman_active": true, "kinetic_energy": "Cu 48%, Se 48%"}, {"frequency_cm-1": 169, "symmetry": "E", "relative_intensity": null, "raman_active": true, "kinetic_energy": "Se 100%"}, {"frequency_cm-1": 170, "symmetry": "T1", "relative_intensity": null, "raman_active": false, "kinetic_energy": "Se 61%, Cu 39%", "motion": "stretches Cu–Se"}, {"frequency_cm-1": 184, "symmetry": "T2", "relative_intensity": 5, "raman_active": true, "kinetic_energy": "Cu 60%, Se 40%", "motion": "stretches Cu–Se"}, {"frequency_cm-1": 242, "symmetry": "A1", "relative_intensity": null, "raman_active": true, "kinetic_energy": "Se 100%", "motion": "stretches Nb–Se"}, {"frequency_cm-1": 316, "symmetry": "T2", "relative_intensity": 100, "raman_active": true, "kinetic_energy": "Nb 55%, Se 39%", "motion": "stretches Nb–Se"}]}, "structure": {"cell": {"a": 5.663}, "sites": [["Cu", "3c", 0, 0.5, 0.5], ["Nb", "1b", 0.5, 0.5, 0.5], ["Se", "4e", 0.2505, 0.2505, 0.2505]], "relaxed_in": "r²SCAN", "starting_structure": "a calculated one from the Materials Project"}, "ground_state": {"method": "r²SCAN", "program": "dft", "energy_above_hull_meV_per_atom": 0, "magnetic_order": "none"}, "notes_on_the_results": {"notes": ["The Born charges, as means over directions and each element's atoms, are 0.28 for Cu, 1.70 for Nb and −0.64 for Se. A line's dipole needn't follow from the mean Born charges, since their principal values run from −1.61 to −0.15 for Se. A flat surface's strongest phonon polariton, at which the permittivity is −1, lies at 320 cm⁻¹."]}, "run_times": {"this_property": ["r²SCAN DFPT Γ-point phonons, permittivity and Born charges with their ground state (8 atoms, 5×5×5 k-mesh, further k-points of its own for the field's response): 26 s on 16 vCPUs (AMD EPYC)."]}}